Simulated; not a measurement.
{"formula": "Sc2CuZn5", "space_group": "Cmcm", "property": "optical response and colour of a metal", "method": {"name": "r²SCAN", "program": "dft", "known_error": "In our tests on 21 metals, its reflectance near 633 nm missed the measured one by 4 percentage points in the median, but by 19 to 28 in copper, TiN and AuAl₂, and in an earlier test by 38 in VN."}, "notes": ["The spectrum is that of independent particles, without local fields or spin–orbit coupling. The free electrons' damping isn't calculated, but taken as 0.1 eV. The transitions between bands are smeared by 0.1 eV, and their lifetimes, which would smooth peaks and dips, are left out.", "A reflectance is a flat surface's at normal incidence, and the colour is that of its mirror reflection in daylight. They and ε are means over polarisations. The film is free-standing and has that mean ε, and the sunlight is AM1.5G. The sphere is far smaller than the wavelength, and a value for a range is a mean over photon energy. The dip is the lowest clear local minimum from 390 to 750 nm, and its place is only rough.", "The lowest plasmon is taken as the first energy at which ε₁ rises through zero with an ε₂ under 2, or under 5 if that zero is sharp. The strongest peak of energy loss can lie far higher. Over 8 eV ε₁ often grazes zero, so the plasmon can be many eV wide, and another zero could have counted. Its energy hasn't been tested against measurement."], "values": {"unscreened_plasma_energy_of_free_electrons_eV": 4.03, "least_unscreened_plasma_energy_over_polarisations_eV": 3.31, "polarisation_of_plasmon_and_onset": "along a", "lowest_plasmon_eV": 13.06, "interband_onset_eV": null, "reflectance_percent": {"450 nm": 39, "550 nm": 58, "633 nm": 67, "650 nm": 69}, "permittivity_at_633_nm": {"ε1": -10, "ε2": 11}, "dip_in_reflectance": {"wavelength_nm": 440, "reflectance_percent": 39}, "interband_ε2": {"0.5 eV": 113, "0.75 eV": 77, "1 eV": 45, "1.25 eV": 29, "1.5 eV": 19, "2 eV": 11, "3 eV": 9.7, "5 eV": 8.1}, "plasmonic_quality_−ε1/ε2_at_633_nm": 0.91, "colour_CIELAB": {"L*": 81, "a*": 2, "b*": 18, "C*": 19}, "sunlight_absorbed_by_an_opaque_piece_percent": 33, "daylight_through_a_10_nm_film_percent": 39, "width_of_hyperbolic_range_eV": 0.0, "absorption_of_a_small_sphere_in_water_um2_per_um3": {"400 to 700 nm": 24, "700 to 1350 nm": 3.8}, "mean_interband_ε2_from_800_to_2500_nm": 52}, "structure": {"cell": {"a": 3.988, "b": 15.218, "c": 8.679}, "sites": [["Sc", "4a", 0, 0, 0], ["Sc", "4c", 0, 0.1842, 0.25], ["Cu", "4c", 0, 0.545, 0.25], ["Zn", "4c", 0, 0.3897, 0.25], ["Zn", "8f", 0, 0.1975, 0.6026], ["Zn", "8f", 0, 0.3618, 0.5281]], "relaxed_in": "r²SCAN", "starting_structure": "a calculated one from the Alexandria database"}, "ground_state": {"method": "r²SCAN", "program": "dft", "energy_above_hull_meV_per_atom": 94, "magnetic_order": "none"}, "notes_on_the_results": {"notes": ["The free electrons' plasma energy is 4.03 eV (4.8 along a, 3.3 along b and 3.9 along c). The plasmon is given for light polarised along a, where the crystal conducts best. That polarisation's ε₁ first rises through zero at 2.58 eV, but with an ε₂ of 7.3 that is too damped to count as a plasmon. The lowest zero that is sharp, or has little loss, is the plasmon at 13.06 eV.", "Up to 8 eV, the mean ε₂ of the transitions between bands has a local peak of 13 at 3.7 eV. For light polarised along a, the ε₂ of the transitions between bands is already over 1 at 0.3 eV, the lowest energy that is looked at, so no onset is given. A clear window, in which it stays under 1 just above the plasmon, is looked for only where the plasmon lies under 5 eV.", "At 633 nm, depending on the polarisation, it reflects 63% along a, 71% along b and 68% along c, a contrast of 9 points by the unrounded values.", "Between 0.5 and 5 eV, a small sphere of it in water absorbs with its most prominent peak at 2.53 eV, where its cross-section for each volume is 34 μm² per μm³ and ε is −3.2 + 6.6i for the polarisation that absorbs most. By 5 eV that cross-section has risen further, to 66. The sphere's plasmon needs ε₁ near −3.5 and a small ε₂.", "From 2.59 eV to 3.05 eV, ε₁ is negative for one polarisation and positive for another, and that is the widest of several such stretches. But to count as hyperbolic it has to be larger in size than ε₂ in both, and no such range is 0.05 eV wide. Within that stretch it comes nearest at 2.71 eV, where ε is 2.1 + 7.7i along a, −0.46 + 6.8i along b and −2.6 + 9.6i along c."]}, "run_times": {"this_property": ["r²SCAN single point with independent-particle optics (16 atoms, 270 k-points, 203 bands, k·p interpolation between the k-points): 99 s on 16 vCPUs (Intel Xeon)."]}}